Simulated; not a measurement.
{"formula": "MgFeRhO4", "space_group": "P4_122", "property": "a calculation that gave no result", "of": {"calculation": "magnetocrystalline anisotropy", "settings": {"functional": "r2SCAN", "self-consistent": false}}, "method": {"name": "magnetocrystalline anisotropy, for the crystal as relaxed in r²SCAN+U (U = 2.5 eV on Fe)", "program": "dft"}, "notes": ["The remaining notes are on the crystal's structure and ground state.", "In our tests on oxides, the gap in r²SCAN with a U missed measured ones by 0.5 eV on average, and was about as often too wide as too narrow.", "r²SCAN+U can choose the wrong magnetic order, or give one to a crystal that really has none."], "structure": {"cell": {"a": 5.952, "c": 8.44}, "sites": [["Mg", "4a", 0, 0.2451, 0], ["Fe", "4c", 0.2516, 0.2516, 0.375], ["Rh", "4b", 0.5, 0.2453, 0], ["O", "8d", 0.0089, 0.2531, 0.7544], ["O", "8d", 0.2523, 0.4859, 0.9916]], "relaxed_in": "r²SCAN+U (U = 2.5 eV on Fe)", "starting_structure": "a calculated one from the Open Quantum Materials Database"}, "ground_state": {"method": "r²SCAN+U", "program": "dft", "energy_above_hull_meV_per_atom": 0, "magnetic_order": "antiferromagnetic"}, "notes_on_the_results": {"notes": ["The anisotropy is not settled, since spin–orbit coupling cants the spins or mixes the levels too strongly for second variation to hold. Second variation gives K = −0.0061 MJ/m³, which isn't given as a value. Spin–orbit coupling is added to the collinear state by second variation. In r²SCAN the spin moments within atomic spheres are Fe ±3.64, O1 ±0.16, O2 ±0.12 μB. This calculation leaves out the U, so its moments and gap differ from the ground state's. Without spin–orbit coupling, and on a rough k-mesh, the gap is about 1.1 eV. The finest k-mesh has 256 points, with 165 empty bands and a smearing of 0.05 eV."]}, "run_times": {"this_calculation": ["r²SCAN single point with force-theorem magnetic anisotropy, 2 runs (28 atoms, 32 k-points, spin-polarised): 68 s and 2.6 min (256-point k-mesh for the non-self-consistent bands) on 16 vCPUs (AMD EPYC).", "pymatgen, Ewald sums of magnetic dipoles: 1 s on 4 vCPUs (AMD EPYC).", "Together these used 60 vCPU-minutes."]}}